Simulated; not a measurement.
{"formula": "InP3", "space_group": "R-3m", "property": "phonon-limited electrical resistivity", "method": {"name": "Harmonic phonons and their coupling to the electrons by linear response in r²SCAN, without spin–orbit coupling, and then the Boltzmann equation, whose result our own script scales to the converged plasma energy", "program": "dft", "known_error": "In our tests it gave 0.35 to 1.6 times the measured resistivities of 37 compounds, and typically 0.85 times."}, "notes": ["The mesh of phonons stands for a supercell 16 Å wide. The electrons' smearing of 0.4 eV, with which the phonons were calculated, can hide a weak charge-density wave. For the sums over the Fermi surface, the phonons and their coupling were interpolated onto a much denser mesh.", "The resistivity that is given without an axis is the inverse of the conductivity's mean over directions, the mean free path is a mean too, and the plasma energy a root mean square.", "In our tests on 20 superconductors, λ in r²SCAN was typically 1.5 times the value inferred from experiment."], "values": {"resistivity_300K_microohm_cm": 77, "resistivity_by_axis_300K_microohm_cm": {"a": 82, "c": 70}, "resistivity_rise_300K_percent_per_K": 0.38, "resistivity_77K_microohm_cm": 11, "resistivity_of_8nm_wire_along_best_of_three_axes_300K_microohm_cm": 190, "current_weighted_mean_free_path_300K_nm": 14, "drude_lifetime_300K_fs": 22, "electronic_thermal_conductivity_by_wiedemann_franz_300K_W_per_m_K": 9.5, "plasma_energy_eV": 1.7, "plasma_energy_by_axis_eV": {"a": 1.7, "c": 1.7}, "root_mean_square_fermi_speed_1e6_m_per_s": 0.47, "states_of_both_spins_at_fermi_level_per_eV_per_atom": 0.1, "electron_phonon_coupling_lambda": 0.17, "transport_electron_phonon_coupling": 0.24, "phonon_energy_below_which_half_of_the_transport_coupling_lies_meV": 19, "phonon_energy_below_which_half_of_the_resistivity_at_77K_lies_meV": 8.8}, "structure": {"cell": {"a": 7.487, "c": 10.077}, "sites": [["In", "6c", 0, 0, 0.2284], ["P", "18h", 0.1488, 0.8512, 0.553]], "relaxed_in": "r²SCAN", "starting_structure": "a measured one from the Crystallography Open Database"}, "ground_state": {"method": "r²SCAN", "program": "dft", "energy_above_hull_meV_per_atom": 54, "magnetic_order": "none"}, "notes_on_the_results": {"notes": ["In μΩ cm, the resistivity is 1207 times the transport coupling, λ_tr, over the square of the plasma energy in eV, times 0.93 for how fully 300 K excites the phonons, and times 0.84 for the rest: the current favours the states that scatter least, and the bands change within kT of the Fermi level. The rise with temperature and the value at 77 K are by Ziman's formula, which at 77 K lay 10 to 80% above the full Boltzmann equation in our tests.", "The wire is a square one along c, the best of three directions at right angles, whose walls scatter every electron diffusely. Wires in other directions may differ: in our two tests on cubic metals, they gave up to 7% more in NiAl, and about twice as much in ReO₃.", "The mean free path isn't scaled to the converged plasma energy, and its convergence with the mesh for the Fermi surface wasn't checked. With an eighth of the points on the mesh for the Fermi surface, the resistivity comes out within 1%, and changes by up to 3% along single directions, and the wire's differs by 2%. The full mesh's density of states is within 3% of the converged one. The phonons' own mesh wasn't refined. The phonons were calculated directly at none of the wavevectors that would double the primitive cell, so an instability there could be missed."]}, "run_times": {"this_property": ["r²SCAN single point, 2 runs (8 atoms): 9 s (54 k-points) and 15 s (9×9×9 k-mesh) on 4 vCPUs (Intel Xeon).", "r²SCAN relaxation (8 atoms, 256 k-points, 4 steps): 21 s on 4 vCPUs (Intel Xeon).", "r²SCAN DFPT electron–phonon coupling with its ground state, Boltzmann resistivity and Eliashberg equations (8 atoms, 6×6×6 k-mesh, 3×3×3 q-mesh, 16×16×16 fine k- and q-mesh): 6.3 min on 60 vCPUs (Intel Xeon).", "Together these used 6.4 vCPU-hours."]}}